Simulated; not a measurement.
{"title": "Cd dissolved in TiN", "series": ["Cd in conducting nitrides, between the sites", "Cd in conducting nitrides, on a metal's site", "Cd in conducting nitrides, on a non-metal's site", "Guests in TiN, between the sites", "Guests in TiN, on the N site", "Guests in TiN, on the Ti site"], "method": "Plane-wave PAW DFT in our DFT code, in a neutral periodic cell of the ideal crystal, of fixed size, at 0 K, with no zero-point energy or spin–orbit coupling. The learned potential PET-OMat-S 1.0 proposed starting structures, and gives none of the values. r²SCAN relaxed them with quicker settings: a 2×2×2 k-mesh, a smearing of 0.2 eV, coarser grids, larger cores for a host's late metals, and plane waves that fade out around 390 eV. r²SCAN's energies are single points at those structures, on a 6×6×6 mesh (interpolated from a coarser one) with that cutoff at 510 eV and a search for lower electronic and magnetic states, and are extrapolated from a smearing of 0.1 eV to none. PBEsol, RPBE and optB86b-vdW gave single points on the coarse mesh, with spin only where r²SCAN has moments and with those structures stretched to each one's own lattice, and take r²SCAN's correction for the mesh.", "definitions": "A solution energy is that of putting one guest atom in the crystal, and is positive where that costs energy. The guest comes from hexagonal close-packed Cd. A removed host atom goes to a reservoir at either of two limits. Each is where the host meets that pure element (hexagonal close-packed Ti; N₂ gas) or, if that comes first, where the other element's vacancies cost nothing. Each method has its own limits, which are named as in r²SCAN. These are outer bounds, which ignore antisites, the host's other compounds and any that the guest would form. A relaxation volume is by how much the defect would swell a free crystal, from the cell's pressure. The strain energy is roughly what that swelling would take off the solution energy, and hasn't been taken off. A route's highest saddle includes the making of any vacancy, and so is its activation energy in equilibrium, along its easiest direction. Routes and sites that aren't listed aren't compared, and may be lower.", "known_errors": "These solution energies haven't been checked against measurements. Interstitials' barriers in compounds haven't been checked against measurements. In compounds, activation energies were on average 51% off the measured ones, and 9 of 10 were too high. That misses our mark for the values. In tests, a final mesh 1.6 times as dense moved 9 solution energies by 0.03 eV on average (0.9% of their size, and 0.06 eV at most). Cells of twice the size moved 15 solution energies by 0.05 eV on average (1.4% of their size, and 0.19 eV at most). VASP in our DFT code's place moved 9 solution energies by 0.01 eV on average (0.3% of their size, and 0.03 eV at most).", "host": {"name": "TiN", "structure": "rock salt", "space_group": "Fm-3m (225)", "r²SCAN lattice constants, Å": [4.232, 4.232, 4.232], "r²SCAN bulk modulus, GPa": 296, "supercell": "128 sites, at least 11.97 Å from their images", "formation energy, eV per atom": {"r²SCAN": -1.95, "PBEsol": -1.93, "RPBE": -1.52, "optB86b-vdW": -1.94}, "r²SCAN mean Bader charges, e": {"Ti": 1.83, "N": -1.83}, "r²SCAN chemical potentials, in eV from the pure elements'": {"Ti-rich (where N vacancies cost nothing)": {"Ti": -0.89, "N": -3.01}, "N-rich (where Ti vacancies cost nothing)": {"Ti": -3.11, "N": -0.8}}}, "sites": {"on the Ti site": {"solution energy, eV": {"against pure Ti": {"r²SCAN": 6.07, "PBEsol": 6.38, "RPBE": 5.97, "optB86b-vdW": 6.26}, "Ti-rich (where N vacancies cost nothing)": {"r²SCAN": 5.18, "PBEsol": 5.29, "RPBE": 4.99, "optB86b-vdW": 5.32}, "N-rich (where Ti vacancies cost nothing)": {"r²SCAN": 2.97, "PBEsol": 2.75, "RPBE": 3.22, "optB86b-vdW": 2.8}}, "agreement": "r²SCAN, PBEsol, RPBE and optB86b-vdW put its value against pure Ti from 5.97 to 6.38 eV, a spread of 7% of r²SCAN's value.", "in r²SCAN": {"guest's nearest atoms' distances, Å": {"N": [2.24, 2.24, 2.24, 2.24, 2.24, 2.24]}, "guest's Bader charge, e": 1.11, "guest's Bader volume, Å³": 11.4, "guest's moment, μB": 0.0, "relaxation volume, Å³": 6.9, "those distances in the perfect crystal, Å": {"N": [2.12, 2.12, 2.12, 2.12, 2.12, 2.12]}, "guest's distance from the site, Å": 0.0, "largest move of a host atom, Å": 0.13, "strain energy of the fixed cell, eV": 0.04, "atoms around the guest (x y z from it, Å)": "N 0.00 2.24 0.00; N 0.00 -2.24 0.00; N 0.00 0.00 2.24; N 2.24 0.00 0.00; N 0.00 0.00 -2.24; N -2.24 0.00 0.00; Ti 0.00 2.14 -2.14; Ti -2.14 2.14 0.00; Ti -2.14 -2.14 0.00; Ti 2.14 2.14 0.00; Ti 2.14 0.00 -2.14; Ti 0.00 -2.14 2.14; Ti -2.14 0.00 2.14; Ti 0.00 2.14 2.14; Ti 2.14 -2.14 0.00; Ti 2.14 0.00 2.14; Ti 0.00 -2.14 -2.14; Ti -2.14 0.00 -2.14"}}, "on the N site": {"solution energy, eV": {"against pure N": {"r²SCAN": 10.69, "PBEsol": 10.06, "RPBE": 9.42, "optB86b-vdW": 10.05}, "Ti-rich (where N vacancies cost nothing)": {"r²SCAN": 7.68, "PBEsol": 7.29, "RPBE": 7.37, "optB86b-vdW": 7.11}, "N-rich (where Ti vacancies cost nothing)": {"r²SCAN": 9.89, "PBEsol": 9.83, "RPBE": 9.14, "optB86b-vdW": 9.63}}, "agreement": "r²SCAN, PBEsol, RPBE and optB86b-vdW put its value against pure N from 9.42 to 10.69 eV, a spread of 12% of r²SCAN's value.", "in r²SCAN": {"guest's nearest atoms' distances, Å": {"Ti": [2.4, 2.4, 2.4, 2.4, 2.4, 2.4], "N": [3.01, 3.01, 3.01, 3.01, 3.01, 3.01, 3.01, 3.01, 3.01, 3.01, 3.01, 3.01]}, "guest's Bader charge, e": -0.57, "guest's Bader volume, Å³": 16.7, "guest's moment, μB": 0.0, "relaxation volume, Å³": 17.0, "those distances in the perfect crystal, Å": {"Ti": [2.12, 2.12, 2.12, 2.12, 2.12, 2.12]}, "guest's distance from the site, Å": 0.0, "largest move of a host atom, Å": 0.28, "strain energy of the fixed cell, eV": 0.22, "atoms around the guest (x y z from it, Å)": "Ti 0.00 0.00 -2.40; Ti -2.40 0.00 0.00; Ti 0.00 2.40 0.00; Ti 0.00 -2.40 0.00; Ti 0.00 0.00 2.40; Ti 2.40 0.00 0.00; N -2.13 0.00 -2.13; N 2.13 2.13 0.00; N 0.00 -2.13 -2.13; N -2.13 -2.13 0.00; N 0.00 2.13 2.13; N 2.13 0.00 2.13; N 0.00 2.13 -2.13; N -2.13 2.13 0.00; N 2.13 0.00 -2.13; N -2.13 0.00 2.13; N 2.13 -2.13 0.00; N 0.00 -2.13 2.13"}}, "added, as an interstitial": {"solution energy, eV": {"r²SCAN": 14.32, "PBEsol": 14.24, "RPBE": 13.65, "optB86b-vdW": 14.05}, "agreement": "r²SCAN, PBEsol, RPBE and optB86b-vdW put it from 13.65 to 14.32 eV, a spread of 5% of r²SCAN's value.", "in r²SCAN": {"form": "The guest is on a site of Ti, 0.64 Å from its centre. An atom of Ti (2.3 Å from the guest) lies off the sites, 1.9 Å from an atom of N.", "guest's nearest atoms' distances, Å": {"N": [2.06, 2.06, 2.06, 2.67, 2.67, 2.67], "Ti": [2.32, 2.67, 2.67, 2.67]}, "guest's Bader charge, e": 0.88, "guest's Bader volume, Å³": 11.9, "guest's moment, μB": 0.0, "relaxation volume, Å³": 28.4, "atoms around the guest (x y z from it, Å)": "N 0.41 1.97 0.41; N 0.40 -0.41 -1.98; N -1.98 -0.41 0.40; Ti 1.34 -1.34 1.34; N 2.62 -0.35 0.34; N 0.34 -0.35 2.62; Ti 0.39 1.86 -1.87; Ti -1.87 1.86 0.39; N 0.34 -2.62 0.34; Ti -1.87 -0.40 -1.87; N -1.74 1.74 -1.74; Ti 2.52 1.79 0.36; Ti 0.36 1.79 2.52; Ti 2.52 -0.37 -1.79; Ti 0.36 -2.53 -1.79; Ti -1.79 -2.53 0.36; Ti -1.80 -0.37 2.52", "strain energy of the fixed cell, eV": 0.61}}}, "compared": {"Ti-rich (where N vacancies cost nothing)": {"lowest of these sites": {"r²SCAN": "Ti site", "PBEsol": "Ti site", "RPBE": "Ti site", "optB86b-vdW": "Ti site"}, "each route's highest saddle over the guest on its lowest site, eV": {"as an interstitial": {"r²SCAN": 9.65, "PBEsol": 9.5, "RPBE": 9.17, "optB86b-vdW": 9.24}, "by Ti vacancies": {"r²SCAN": 5.73, "PBEsol": 6.17, "RPBE": 4.93, "optB86b-vdW": 6.04}, "by N vacancies": {"r²SCAN": 5.75, "PBEsol": 5.2, "RPBE": 5.28, "optB86b-vdW": 5.02}}, "lowest of these routes": {"r²SCAN": "by Ti vacancies", "PBEsol": "by N vacancies", "RPBE": "by Ti vacancies", "optB86b-vdW": "by N vacancies"}}, "N-rich (where Ti vacancies cost nothing)": {"lowest of these sites": {"r²SCAN": "Ti site", "PBEsol": "Ti site", "RPBE": "Ti site", "optB86b-vdW": "Ti site"}, "each route's highest saddle over the guest on its lowest site, or in a pair with a vacancy where that lies lower, eV": {"as an interstitial": {"r²SCAN": 11.9, "PBEsol": 12.07, "RPBE": 10.97, "optB86b-vdW": 11.79}, "by Ti vacancies": {"r²SCAN": 3.55, "PBEsol": 3.67, "RPBE": 3.2, "optB86b-vdW": 3.56}, "by N vacancies": {"r²SCAN": 12.43, "PBEsol": 12.85, "RPBE": 10.61, "optB86b-vdW": 12.6}}, "such a pair's depth under the lowest site, with its vacancy paid for and with no clusters, eV": {"on Ti sites": {"r²SCAN": 0.03, "PBEsol": 0.03, "RPBE": 0.04, "optB86b-vdW": 0.03}}, "lowest of these routes": {"r²SCAN": "by Ti vacancies", "PBEsol": "by Ti vacancies", "RPBE": "by Ti vacancies", "optB86b-vdW": "by Ti vacancies"}}}, "run_times": ["r²SCAN relaxation of the perfect supercell, in our DFT code (128 atoms): 56 s on 16 vCPUs (AMD EPYC).", "r²SCAN single points at the full cutoff, on the fine mesh with a search for lower electronic states, and on the coarse mesh, in our DFT code (128 atoms): 344 s on 32 vCPUs (AMD EPYC).", "single points in PBEsol, RPBE, optB86b-vdW, in our DFT code (128 atoms): 128 s on 8 vCPUs (AMD EPYC).", "relaxations of a reference crystal or molecule in each functional, in our DFT code, 8 runs (2 atoms): 6 to 19 s each on 8 vCPUs (AMD EPYC).", "a search for single sites' forms with the learned potential PET-OMat-S 1.0, which only proposes structures, 2 runs (128 atoms): 73 to 85 s each on 4 vCPUs (AMD EPYC).", "r²SCAN relaxations of one site, in our DFT code, 2 runs (128 atoms): 102 to 103 s each on 8 vCPUs (AMD EPYC 9755).", "r²SCAN single points at the full cutoff, on the fine mesh with a search for lower electronic states, and on the coarse mesh, in our DFT code, 8 runs (128 to 129 atoms): 35 to 44 s each on one H100.", "single points in PBEsol, RPBE, optB86b-vdW, in our DFT code, 3 runs (128 to 129 atoms): 10 to 39 s each on one H100.", "a search for forms and paths with the learned potential PET-OMat-S 1.0, which only proposes structures (129 atoms): 928 s on 8 vCPUs (Intel Xeon).", "a stretch of the search for the lowest path, which is many r²SCAN relaxations and elastic bands, in our DFT code (129 atoms): 212 s on one H100."]}